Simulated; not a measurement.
{"what": "Modifying a surface, as before an etch: added HF, on α-cristobalite SiO₂(101) with 4.9 F per nm²", "coverage": "8 HF molecules in the cell, which is 4.9 per nm², or 2 for each (1×1) cell of the unreconstructed face", "series": "The coverage changes, through 1, 2, 4, 6 and 8 in the cell.", "method": "Plane-wave PAW DFT in our DFT code, with a smooth cutoff centred on 570 eV, a Γ-centred 2×2 mesh, a dipole correction, and Gaussian smearing of 0.02 eV, extrapolated to zero. Slabs and gases were relaxed in r²SCAN+rVV10. RPBE, rev-vdW-DF2 and HSE06 are single points on the r²SCAN+rVV10 structures and lattice, and of those only rev-vdW-DF2 has dispersion. The cell keeps the untreated lattice, so a modified layer can be strained. Energies have no zero-point, thermal or spin–orbit terms, and none is a barrier. Each slab's energy had a search for lower electronic states, spin-polarised ones included (a lighter one in HSE06). Each gas is the lowest of a few shapes, in each functional's own lowest spin, which needn't be the measured ground state.", "starting_surface": "F₈H₈O₅₆Si₃₂, over 163.2 Å². The slab was cut from the bulk crystal, with two sheets of tetrahedra. Its lowest layers are held at the bulk's places, and their cut bonds are capped with H. Its top was annealed with the learned potential PET-MAD-S 1.6, and r²SCAN+rVV10 then chose among several forms.", "search": "Basin hopping with short anneals, on the learned potentials PET-MAD-XS and PET-MAD-S (1.6), which have no spin, tried 17,589 structures, with the added atoms on the surface, in its bonds and beneath it. From the lowest, 400 more were tried on another learned potential. The surface's own atoms could move, but none was added or lost. A structure didn't count if a molecule had come off (but for a hydride that hydrogen bonds hold), if two like added atoms had bonded, if one lay among the held atoms, or if it stood over 6 Å above the starting top. DFT calculated 20 of them and relaxed 13, with PET-MAD-S choosing the optimiser's steps. The lowest in this cell needn't be the real surface's form, nor one that it can reach.", "known_errors": "This surface's values haven't been checked against measurements. On elemental metals, r²SCAN+rVV10 overbound 14 measured adatoms by a mean 12% of their bonds (0.41 eV), and RPBE erred by 5%. Against nine measured enthalpies of reactions among main-group gases, the bare electronic energies were off by a mean 2% (0.16 eV) in r²SCAN+rVV10, 8% in RPBE, 5% in rev-vdW-DF2 and 2% in HSE06. Against four of tungsten's fluorides, which also lack spin–orbit coupling, r²SCAN+rVV10 overbound by a mean 7% (0.9 eV). Removal energies haven't been checked against measurements, and aren't etch rates. They can jump by several eV between coverages, with how well the hole heals. Of about 1,600 whose remaining atoms another calculation also reached, a fifth were over 10% lower with the rest in its lowest known form. RPBE's removal energies can be far below the others'. In one test each on Si, TiN and HfO₂, relaxing the slabs in RPBE at its own volume raised them by 1, 5 and 19% (up to 0.65 eV), which closed under a fifth of that difference. A second search, twice as hard and from another seed, ended over 0.05 eV a cell above or below the first in 3 of 78 plain overlayers, and in 33 of 76 rebuilt layers. Those 33 differed by a median 3% of the mean reaction energy (0.04 eV), and four by over 10%. On the same structures and one k-point, VASP differed from our DFT code by a mean 0.7% in both 173 reaction energies (0.01 eV) and 100 removal energies (0.03 eV). Lower structures can still have been missed. A rebuilt layer's shift of levels depends on the structure that its search ended in, which all the methods share. In 76 such layers a second search moved it by a mean 22% (0.24 eV) in r²SCAN+rVV10, and by up to 2 eV, with a change of sign. It moved 78 plain overlayers' shifts by a mean 4%, and seven of those by 0.05 to 0.5 eV.", "lowest_structure_in_r²SCAN+rVV10": "Back bonds broken in the cell: 5. Added atoms that lie beneath a neighbour, other than H on N, O or a halogen: 0. Atoms other than H, N, O, S and halogens that lie over 1.2 Å from the starting places that they best match: 4 Si (up to 2.3 Å). Still whole: 3 of the 8 HF. Formed, and still on the surface: 1 H₂O.", "reaction_energies_eV (negative is downhill)": [{"reaction": "HF(g) → HF(surface, split or whole)", "mean_from_the_starting_surface": {"r²SCAN+rVV10": -0.62, "RPBE": -0.29, "rev-vdW-DF2": -0.53, "HSE06": -0.43}, "methods_on_its_sign": "they agree", "mean_from_6_to_8_in_the_cell": {"r²SCAN+rVV10": -0.76, "RPBE": -0.18, "rev-vdW-DF2": -0.6, "HSE06": -0.52}}], "taking_off_an_atom": {"about": "The energy to take one atom of the surface into the gas, alone or with ligands from within 5 Å. PET-MAD-S ranked up to 12 unlike atoms that have enough within that reach, mostly with only their own and the nearest others, and DFT relaxed what the easiest of those left behind. That had no further search, so each value is an upper bound on its reaction's energy in this cell. A lone atom was taken from a modified site. Bonds and moves are net changes, since a like atom can drop into the hole. Only these products were tried.", "from_this_surface": [{"leaves_as": "SiF₄(g)", "its_unpaired_electrons_in_r²SCAN+rVV10": 0, "energy_eV": {"r²SCAN+rVV10": 2.72, "RPBE": 1.1, "rev-vdW-DF2": 2.29, "HSE06": 1.93}, "methods_on_the_sign": "they agree", "bonds_cut": {"Si–O": 2, "F–H": 1, "Si–F": 1}, "net_bonds_gained_by_the_rest": {"O–H": 1, "Si–O": 1}, "its_ligands": "It had 2 of its 4 ligands, and took 2 from other atoms.", "atoms_tried": 7, "largest_move_of_the_rest_Å": 1.83}, {"leaves_as": "H₂O(g)", "its_unpaired_electrons_in_r²SCAN+rVV10": 0, "energy_eV": {"r²SCAN+rVV10": 0.37, "RPBE": -0.18, "rev-vdW-DF2": 0.28, "HSE06": 0.12}, "methods_on_the_sign": "they disagree, though the two with dispersion agree", "bonds_cut": {"Si–O": 1, "F–H": 1}, "net_bonds_gained_by_the_rest": {"Si–F": 1}, "its_ligands": "It had 1 of its 2 ligands, and took 1 from other atoms.", "atoms_tried": 11, "largest_move_of_the_rest_Å": 1.89}]}, "the_modified_layer": {"about": "All in r²SCAN+rVV10, as means over each group. For the surface's own atoms, two numbers are the values before and after the modification. Bonds are judged by distance. A back bond joins two of the starting surface's atoms, other than H and terminal groups, and counts as broken once it's 25% longer or another atom has gone into it. ICOHP (more negative for a stronger covalent bond, and not a bond energy) and the bond order ICOBI come from our DFT code's own, still provisional projection, and compare only between bonds of the same elements. Bader's charges are left out where their basins are in doubt. Löwdin's depend on the projection, and show only trends.", "added_atoms": [{"atoms": "5 F, bonded to 1 Si", "height_over_those_Å": 0.24, "Bader_charge_e": -0.87, "Löwdin_charge_e": -0.47, "F–Si": {"length_Å": 1.579, "ICOHP_eV": -9.04, "ICOBI": 0.67}}, {"atoms": "3 F, bonded to 1 H", "height_over_those_Å": -0.09, "Bader_charge_e": -0.79, "Löwdin_charge_e": -0.49, "F–H": {"length_Å": 0.967, "ICOHP_eV": -8.85, "ICOBI": 0.59}}, {"atoms": "5 H, bonded to 1 O", "height_over_those_Å": 0.12, "Bader_charge_e": 0.64, "Löwdin_charge_e": 0.43, "H–O": {"length_Å": 0.975, "range_Å": [0.96, 1.01], "ICOHP_eV": -9.13, "ICOBI": 0.75}}, {"atoms": "3 H, bonded to 1 F", "height_over_those_Å": 0.09, "Bader_charge_e": 0.74, "Löwdin_charge_e": 0.47, "H–F": {"length_Å": 0.967, "ICOHP_eV": -8.85, "ICOBI": 0.59}}], "lowest_and_highest_added_atom_over_the_starting_top_Å": [-2.97, 1.21], "mean_distance_to_the_nearest_like_added_atom_Å": {"H": 1.99, "F": 3.34}, "the_surface's_atoms": [{"atoms": "3 lifted O, bonded to 1 H of the added atoms", "rise_Å": 2.03, "Bader_charge_e": [-1.68, -1.46], "change_of_Löwdin_charge_e": 0.1, "back_bonds_an_atom": {"before": 2.0, "kept": 1.0, "broken": 1.0}, "kept_back_bonds": {"to": "Si", "length_Å": [1.61, 1.626], "ICOHP_eV": [-9.11, -9.0], "ICOBI": [0.759, 0.77]}}, {"atoms": "1 lifted O, bonded to 2 H of the added atoms", "rise_Å": 3.28, "Bader_charge_e": [-1.68, -1.18], "change_of_Löwdin_charge_e": 0.16, "back_bonds_an_atom": {"before": 2.0, "kept": 0.0, "broken": 2.0}}, {"atoms": "5 Si, bonded to 1 F of the added atoms", "rise_Å": 0.14, "Bader_charge_e": [3.37, 3.38], "change_of_Löwdin_charge_e": 0.06, "back_bonds_an_atom": {"before": 3.8, "kept": 2.8, "broken": 1.0}, "kept_back_bonds": {"to": "O", "length_Å": [1.613, 1.602], "ICOHP_eV": [-9.08, -9.27], "ICOBI": [0.757, 0.769]}}], "broken_back_bonds_in_the_cell": 5, "held_by_hydrogen_bonds_alone": {"HF": 3, "H₂O": 1}}, "levels_eV": {"about": "The edges are the highest filled and lowest empty levels on the mesh, from the vacuum over the top face. The whole slab's are often states of its untreated back, so the upper half's take only levels with a third or more of their weight above about the starting slab's middle, and can jump by 1 eV or more as a level crosses that share. They are a thin slab's, which may be surface states, and aren't the bulk's ionisation energy or electron affinity.", "edges": {"r²SCAN+rVV10": {"before": {"whole_slab": [-9.39, -2.32], "upper_half": [-9.39, -2.32]}, "after": {"whole_slab": [-8.98, -1.89], "upper_half": [-9.02, -1.89]}}, "HSE06": {"before": {"whole_slab": [-10.29, -2.06], "upper_half": [-10.31, -2.06]}, "after": {"whole_slab": [-9.86, -1.64], "upper_half": [-10.0, -1.64]}}}, "rise_of_the_vacuum_level_over_the_held_atoms'_potential": {"r²SCAN+rVV10": -0.43, "RPBE": -0.41, "rev-vdW-DF2": -0.42, "HSE06": -0.43}}, "other_structures": {"others_that_r²SCAN+rVV10_relaxed_to_within_0.01_to_0.2_eV_a_cell": 5, "some_with_other_sites_or_bonds (which needn't be the next lowest)": [{"r²SCAN+rVV10_energy_above_this_one_eV_a_cell": 0.2, "added_atoms": "4 F bonded to 1 H; 4 F bonded to 1 Si; 4 H bonded to 1 F; 4 H bonded to 1 O. Broken bonds of the surface's own: 4."}, {"r²SCAN+rVV10_energy_above_this_one_eV_a_cell": 1.38, "added_atoms": "8 F bonded to 1 H; 8 H bonded to 1 F. Broken bonds of the surface's own: 0."}]}, "structure": {"about": "Relaxed in r²SCAN+rVV10, in Cartesian Å, and without its 28 deepest atoms.", "cell": [[12.857, 0.0, 0.0], [-2.052, 12.692, 0.0], [0.0, 0.0, 28.0]], "added": ["H 2.22 2.43 11.45", "H 0.76 1.96 11.35", "H 0.79 4.05 11.01", "H 6.13 10.24 10.71", "H 9.83 7.00 10.69", "F 6.21 2.15 10.68", "H -0.85 5.30 10.48", "F 11.06 5.54 10.42", "H 8.28 8.44 10.41", "F 7.36 8.76 10.37", "H 4.46 11.49 10.21", "F 3.54 11.70 10.05", "F 4.66 11.75 7.40", "F 8.39 8.48 7.32", "F -0.73 5.24 7.29", "F 3.05 2.16 7.27"], "others": ["O 1.32 2.68 11.67", "O 0.58 4.88 10.49", "F -0.64 8.60 10.42", "O 5.98 11.14 10.39", "F 3.11 5.44 10.39", "F 8.51 11.84 10.38", "O 9.70 7.91 10.37", "F 3.77 1.89 10.07", "F 12.38 1.38 9.91", "F 8.49 4.59 9.91", "F 4.80 7.78 9.91", "F 0.97 10.98 9.84", "Si 1.80 5.35 9.52", "Si 10.95 8.47 9.49", "Si 7.21 11.70 9.49", "Si 5.20 2.23 9.49", "O 8.87 0.47 8.92", "O 5.15 3.73 8.92", "O 10.55 9.91 8.90", "O 1.45 6.78 8.88", "Si 8.82 4.27 8.41", "Si 5.11 7.47 8.40", "Si 12.57 1.03 8.38", "O 2.11 4.27 8.37", "Si 1.33 10.59 8.37", "O 5.64 1.22 8.34", "O 2.20 9.24 8.30", "O 11.35 7.48 8.30", "O 9.66 2.91 8.29", "O 7.60 10.74 8.27", "O -1.53 12.35 8.27", "O 5.98 6.13 8.24", "Si 9.61 1.37 7.80", "Si 2.18 7.71 7.79", "Si 5.91 4.58 7.78", "O 9.61 5.51 7.77", "O 5.87 8.74 7.77", "Si -1.57 10.81 7.77", "O 0.53 2.25 7.72", "O 11.15 0.87 7.68", "O 2.07 11.81 7.63", "O 3.72 7.24 7.62", "O 7.43 4.06 7.62", "O -0.05 10.30 7.59", "Si 3.38 12.68 7.34", "Si 7.20 9.51 7.33", "Si 10.94 6.29 7.32", "Si 1.80 3.13 7.31", "O 8.89 1.19 6.37", "O 5.16 4.37 6.36", "O 1.43 7.53 6.36", "O 10.53 10.68 6.35", "O 10.72 6.92 5.86", "O 1.58 3.77 5.85", "O 5.32 0.60 5.85", "O 6.99 10.11 5.85", "O -0.78 12.19 4.87", "O 10.41 2.68 4.87", "O 2.95 9.02 4.86", "O 6.68 5.85 4.86", "Si 9.10 1.72 4.85", "Si 1.65 8.07 4.85", "Si 10.77 11.24 4.85", "Si 5.37 4.90 4.85", "O 9.48 12.10 4.41", "O 7.81 2.58 4.41", "O 0.35 8.92 4.41", "O 4.08 5.75 4.41", "Si 6.91 9.54 4.34", "Si 5.23 0.02 4.34", "Si 10.63 6.36 4.34", "Si 1.50 3.19 4.34", "O 4.06 11.36 4.29", "O 2.38 1.84 4.29", "O 7.79 8.19 4.29", "O 11.51 5.01 4.29"]}, "run_times": ["r²SCAN+rVV10 relaxation of the starting surface in our DFT code, with other functionals' single points (104 atoms): 578 s on 16 vCPUs (AMD EPYC).", "r²SCAN+rVV10 relaxations of a gas in our DFT code, with other functionals' single points, 3 runs (2 to 5 atoms): 69 to 1,851 s each on 8 vCPUs (AMD EPYC).", "relaxations with the treatment undone, on the learned potential PET-MAD-S (1.6): 88 s on 16 vCPUs (Intel Xeon).", "HSE06 single points in our DFT code, from r²SCAN+rVV10's states (104 atoms): 36 s on one H200.", "basin hopping on the learned potentials PET-MAD-XS and PET-MAD-S (1.6), 2 runs (120 atoms): 2,820 to 4,594 s each on 16 vCPUs (AMD EPYC, Intel Xeon).", "random changes to structures, with no calculation, 2 runs: 6 to 10 s each on 4 vCPUs (AMD EPYC, Intel Xeon).", "relaxations with a learned potential, and not DFT, 2 runs (120 atoms): 46 to 47 s each on one shared H100.", "r²SCAN+rVV10 relaxations of a coverage's candidates in our DFT code, with other functionals' single points (120 atoms): 5,199 s on 16 vCPUs (AMD EPYC 9755).", "r²SCAN+rVV10 relaxations of the surfaces that products leave behind, in our DFT code, with other functionals' single points (117 atoms): 2,148 s on 16 vCPUs (Intel Xeon).", "HSE06 single points in our DFT code, from r²SCAN+rVV10's states (117 atoms): 3,025 s on 32 vCPUs (AMD EPYC 9755)."]}